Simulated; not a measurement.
{"formula": "CmCd3P3", "space_group": "P6_3/mmc", "property": "refractive index and optical absorption", "method": {"name": "r²SCAN by independent particles, moved to HSE06's gap, without excitons, local fields, phonons or spin–orbit coupling", "program": "dft", "known_error": "We have no test on magnets, and in our tests on 54 other crystals with direct gaps over 1.2 eV, it missed the refractive index measured below the gap by 3% on average."}, "notes": ["In a magnet one shift for all transitions is crude, and those within an ion's own shell, which colour many such crystals, are missing. If p, d or f levels of Cm form a band edge, spin–orbit coupling mixes them, which can brighten a weak or forbidden transition, though not one that parity forbids, and can shrink the spread between polarisations. r²SCAN misplaces the f levels of Cm, so the transitions from or to them are unreliable.", "The onsets share the error of HSE06's gap. We have no test on such magnets, and in our tests on four magnetic dioxides of actinides HSE06 missed the measured gap by 0.3 eV on average.", "The remaining notes are on the crystal's structure and ground state.", "Nearly all the compounds of Cm from which the hull is built are copies of like elements' compounds, so a missing competing phase is likelier than usual.", "r²SCAN can choose the wrong magnetic order, or give one to a crystal that really has none."], "caution": "Some of these results are doubtful; see the notes after them.", "structure": {"cell": {"a": 4.26, "c": 21.01}, "sites": [["Cm", "2a", 0, 0, 0], ["Cd", "2c", "1/3", "2/3", 0.25], ["Cd", "4f", "1/3", "2/3", 0.6265], ["P", "2d", "1/3", "2/3", 0.75], ["P", "4f", "1/3", "2/3", 0.0759]], "relaxed_in": "r²SCAN", "starting_structure": "a guess, made by putting other elements into another crystal's structure, with its cell estimated from like compounds, by learned potentials and a fit to DFT's volumes"}, "values": {"refractive_index_at_long_wavelengths": 3.38, "electronic_permittivity": 11.4, "refractive_index_at_589_nm": 4.36, "refractive_index_at_589_nm_by_polarisation": {"across c": 4.41, "along c": 4.25}, "birefringence_at_long_wavelengths": 0.193, "birefringence_at_589_nm": 0.38, "abbe_number": null, "onset_of_direct_absorption_at_1_per_μm_eV": 1.61, "onset_above_band_gap_eV": 0.46, "onset_of_direct_absorption_at_10_per_μm_eV": 2.07, "direct_absorption_at_589_nm_per_μm": 12, "efficiency_of_an_ideal_solar_cell_0.5_μm_thick_by_direct_absorption_percent": 23.0}, "ground_state": {"method": "r²SCAN", "program": "dft", "energy_above_hull_meV_per_atom": 0, "magnetic_order": "antiferromagnetic"}, "notes_on_the_results": {"notes": ["Every transition is moved up by 0.30 eV, which makes the least direct gap 1.17 eV, as in HSE06. That is also its band gap, to within 0.02 eV.", "The transition across r²SCAN's least direct gap is weak: its Kane energy 2|p|²/m is 0.14 eV, as a mean over polarisations (0.21 across c and 0.00 along c). Several states lie at each end, and the Kane energy is summed over those at one end. The first transition at that point whose mean Kane energy is 1 eV or more lies 0.23 eV higher.", "Direct absorption that is under 1 per μm, but can still matter in a thick piece, begins at the least direct gap of 1.17 eV.", "Some polarisation reaches 1 per μm at 1.42 eV, and at 1.99 eV all of them do, a spread of 0.57 eV. By axis, it is first reached at 1.48 eV across c and 1.99 eV along c.", "Up to 8 eV, the mean ε₂, smoothed by 0.1 eV, has a peak of 17 at 3.1 eV.", "Light of 589 nm lies above the direct gap, so the index there is the real part of a complex one, which we haven't tested and which can change fast with the wavelength. The mean index rises by 0.1890 from 656 to 486 nm, for an Abbe number of 17.8, which doesn't count, since the crystal absorbs at or near those wavelengths.", "Sunlight (AM1.5G) offers 42.3 mA/cm² above the band gap of 1.15 eV, of which a film 500 nm thick on a mirror, with no reflection at its front, absorbs 29.3. With only the radiative loss of a perfect absorber with that gap, a film's efficiency would be 23.0%.", "The order of its spins splits polarisations that the given structure makes alike, so the spread of the onsets is unsure, and the birefringence may owe something to that order.", "The remaining notes are on the crystal's structure and ground state.", "At its size, the gap in r²SCAN is typically 20 to 40% too narrow, by our tests, and can be under half the real one."]}, "run_times": {"this_property": ["HSE06 single point with band energies, 2 runs (28 atoms, 15 k-points, bands at 9 k-points, spin-polarised): 19 to 20 min each on 32 vCPUs (Intel Xeon).", "PBEsol+U single point, 2 runs (28 atoms, 6 k-points, spin-polarised): 37 to 49 s each on 4 vCPUs (Intel Xeon).", "PBEsol+U search for the lowest filling of the orbitals (28 atoms, 6 k-points, spin-polarised, light settings): 37 s on 4 vCPUs (Intel Xeon).", "r²SCAN single point with independent-particle optics, 2 runs (28 atoms, 100 k-points, spin-polarised): 2.3 min (1 k-point for the optics, 89 empty bands) and 1.8 h (170 empty bands, k·p interpolation between the k-points) on 16 vCPUs (Intel Xeon).", "Together these used 50 vCPU-hours."]}}